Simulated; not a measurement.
{"formula": "Sc3Cu8", "space_group": "C2/m", "property": "electric field gradients and quadrupole couplings", "method": {"name": "r²SCAN", "program": "dft", "known_error": "In our tests on 74 crystals, 83 quadrupole couplings of various elements lay typically 10% from the measured ones, and within 25% four times in five, though small ones can be far off."}, "notes": ["The gradients are for atoms at rest. Vzz is the tensor's principal value of largest size. A coupling is the size of eQVzz/h, for the isotope's tabulated quadrupole moment Q (Stone, IAEA, INDC(NDS)-0833, 2021). A site's number counts its element's sites in the structure's order."], "caution": "Some of these results are doubtful; see the notes after them.", "values": {"sites": {"Sc1": {"Vzz_1e21_V_per_m2": 2.8, "asymmetry": 0.1, "isotope": "45Sc", "quadrupole_coupling_size_MHz": 14.9, "highest_NQR_line_MHz": 3.19}, "Sc2": {"Vzz_1e21_V_per_m2": 1.89, "asymmetry": 0.27, "isotope": "45Sc", "quadrupole_coupling_size_MHz": 10.0, "highest_NQR_line_MHz": 2.13}, "Cu1": {"Vzz_1e21_V_per_m2": -0.76, "asymmetry": 0.84, "Vzz_axis": "along its bonds to Cu and Sc", "isotope": "63Cu", "quadrupole_coupling_size_MHz": 4.04, "highest_NQR_line_MHz": 2.24}, "Cu2": {"Vzz_1e21_V_per_m2": -1.56, "asymmetry": 0.03, "Vzz_axis": "at 46° to its shortest bond (to Cu)", "isotope": "63Cu", "quadrupole_coupling_size_MHz": 8.28, "highest_NQR_line_MHz": 4.14}, "Cu3": {"Vzz_1e21_V_per_m2": -2.06, "asymmetry": 0.67, "Vzz_axis": "at 39° to its shortest bond (to Cu)", "isotope": "63Cu", "quadrupole_coupling_size_MHz": 11.0, "highest_NQR_line_MHz": 5.89}, "Cu4": {"Vzz_1e21_V_per_m2": 2.17, "asymmetry": 0.95, "Vzz_axis": "at 88° to its shortest bond (to Cu)", "isotope": "63Cu", "quadrupole_coupling_size_MHz": 11.5, "highest_NQR_line_MHz": 6.58}}}, "structure": {"cell": {"a": 8.512, "b": 3.747, "c": 10.123, "beta": 105.87}, "sites": [["Sc", "2a", 0, 0, 0], ["Sc", "4i", 0.1076, 0, 0.6453], ["Cu", "4i", 0.1643, 0, 0.2707], ["Cu", "4i", 0.2722, 0, 0.9093], ["Cu", "4i", 0.3656, 0, 0.5439], ["Cu", "4i", 0.4498, 0, 0.1771]], "relaxed_in": "r²SCAN", "starting_structure": "a calculated one from the Alexandria database"}, "ground_state": {"method": "r²SCAN", "program": "dft", "energy_above_hull_meV_per_atom": 72, "magnetic_order": "none"}, "notes_on_the_results": {"notes": ["By Löwdin's projections, Cu2's d orbitals hold 9.72 electrons, and dxy + dx²−y² − (dxz + dyz)/2 − dz² is 0.00, with z along the axis of Vzz; Cu3's d orbitals hold 9.71 electrons, and dxy + dx²−y² − (dxz + dyz)/2 − dz² is 0.00, with z along the axis of Vzz; Cu4's d orbitals hold 9.72 electrons, and dxy + dx²−y² − (dxz + dyz)/2 − dz² is +0.01, with z along the axis of Vzz. These counts move charge from anions to cations, so they compare only between sites with like neighbours, and to about 0.03 electron. A positive imbalance makes Vzz more positive, but uneven p orbitals, which aren't counted, often outweigh it.", "At Sc1 and Sc2, a coarser mesh of k-points may change the gradient by up to a quarter, or by 0.04 × 10²¹ V/m² where it is small.", "Where the asymmetry is near 1, Vzz's sign and axis say little."]}, "run_times": {"this_property": ["r²SCAN single point with electric field gradients, 2 runs (11 atoms): 23 s (588 k-points) and 71 s (1,458 k-points) on 16 vCPUs (Intel Xeon).", "r²SCAN single point (11 atoms, 588 k-points): 41 s on 16 vCPUs (Intel Xeon).", "Together these used 36 vCPU-minutes."]}}